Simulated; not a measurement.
{"formula": "Sr2Ir4AlSi3", "space_group": "P-4m2", "property": "surface energy and work function", "of": {"face": "(0 0 1)", "terminations": ["half a plane of Sr, with Si at 1.31 Å beneath it as cut", "half a plane of Sr, with Ir at 1.23 Å beneath it as cut"]}, "method": {"name": "r²SCAN on a slab", "program": "dft", "known_error": "In our r²SCAN tests, work functions were 0.2 eV too low on average and up to 0.7 (37 faces of 16 crystals), and five elements' mean surface energies within 21% of measurement; compounds' are untested."}, "notes": ["The surface stress is rough: in our test on one face of a metal, it went from 0.8 to 1.9 N/m with the mesh and the thickness.", "The cut leaves half of one plane on each side, and a face that ends in a whole plane can have very different values.", "The cut breaks 23.0 Sr–Ir (3.19 to 3.29 Å), 17.3 Sr–Si (3.22 to 3.31 Å), 5.8 Ir–Si (2.54 Å) and 5.8 Sr–Al (3.31 Å) bonds per nm², for the two new faces together.", "The slab's two sides differ, so its energy and stress are their means, and any pair of numbers is in the order of the terminations.", "The slab is bare and stoichiometric. A learned potential (PET-OMat) chose its cut and starting positions, from which r²SCAN relaxed it, with its middle held. A reconstruction may have been missed, and no other thickness was tried.", "The values leave out spin–orbit coupling."], "values": {"mean_surface_energy_J_per_m2": 1.28, "work_function_eV": [1.62, 2.47], "mean_tensile_surface_stress_averaged_over_directions_N_per_m": 1.8, "outer_atoms_move_out_from_slab_middle_A": [{"Sr": -0.08}, {"Sr": 0.01}]}, "structure": {"cell": {"a": 4.166, "c": 10.254}, "sites": [["Sr", "2g", 0, 0.5, 0.2486], ["Ir", "1a", 0, 0, 0], ["Ir", "1b", 0.5, 0.5, 0], ["Ir", "2g", 0, 0.5, 0.6318], ["Al", "1c", 0.5, 0.5, 0.5], ["Si", "1d", 0, 0, 0.5], ["Si", "2g", 0, 0.5, 0.8791]], "relaxed_in": "r²SCAN", "starting_structure": "a calculated one from the Alexandria database", "slab": {"atoms": 40, "thickness_A": 20.5, "surface_cell": {"a": 5.89, "b": 5.89, "gamma": 90.0}}}, "ground_state": {"method": "r²SCAN", "program": "dft", "energy_above_hull_meV_per_atom": 41, "magnetic_order": "none"}, "notes_on_the_results": {"notes": ["Another cut of this face gives 1.26 J/m², as the mean of its two sides."]}, "run_times": {"this_property": ["The learned potential PET-OMat, first guess at the structure, which DFT may not use (10 atoms): 10 s on 4 vCPUs (AMD EPYC).", "The learned potential PET-OMat, screening and relaxations of candidate slabs, 3 runs (at most 112 atoms): from 39 s (1 face) to 4.4 min (13 faces) on 16 vCPUs (AMD EPYC), summing to 6.6 min.", "r²SCAN relaxation in a fixed cell, 5 runs (cell with vacuum, 5 steps): from 23 s (20 atoms, 81 k-points) to 1.9 min (30 atoms, 36 k-points) on 16 vCPUs, summing to 5.6 min.", "r²SCAN single point, 9 runs: from 13 s (10 atoms, 1,183 k-points) to 2.1 min (40 atoms, 100 k-points, cell with vacuum) on 16 vCPUs, summing to 8.4 min.", "Together these used 5.5 vCPU-hours.", "These runs were for 5 cuts of its faces together."]}}